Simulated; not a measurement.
{"material": "amorphous SiO₂/largely crystalline HfO₂ with an oxide layer of 50% P and 50% U", "family": "dipole layers between amorphous silica and largely crystalline hafnia", "design": {"dopant": "U", "codopant": "P", "share": 50}, "added_cations_1e14_per_cm2": {"P": 3.63, "U": 3.63}, "method": "Learned potentials made this structure. NEP89 quenched the two films, and PET-MAD relaxed them, and then, with every mass set to 25 u, melted the middle of the stack at 5000 K, held it at 3200 K for 4.5 ps, cooled it to 1400 K in 9 ps and then to 100 K, and relaxed it. r²SCAN at 500 eV (PAW, Γ point, dipole correction) then relaxed it for up to 12 steps, towards 0.12 eV/Å. Atoms tagged 0 stayed where the potentials put them, and those tagged 2 moved as one body. The undoped stacks' and crystalline oxides' values were calculated beforehand in the DFT code, with the same PAW files. A threshold shift is the vacuum step of a blank, which is the same stack with a layer of HfO₂, less this stack's. In trials with P alone, no chain of bonds joined the silica to the hafnia in 3 of 16 cells. The shift of such a cell is that of two separate faces with the oxide between them, and not of a bonded gate stack.", "check_against_measurements": "This method missed its check: for six elements, differences between mean shifts were 0.32 V off, where 0.25 was allowed and predicting no change gives 0.44. That supports a large change's direction, and not its size. The other quantities are unchecked. No measured shift was compared for P. No measured shift was compared for U.", "limits": "There is no silicon channel, gate metal or fixed charge, and the layer was put at the interface by hand. The potentials have no explicit long-range electrostatics. PET-MAD's energies favour large dipoles more than r²SCAN's do, so it probably exaggerates differences between layers. The slab's free faces can set its gap. The melt's height is fixed by an assumed volume for each oxide, which the added thickness mostly repeats.", "note": "This is one small glass. Its step scatters from glass to glass by 0.6 to 1.2 V, depending on the layer, so only the mean of many is a prediction. A state's shares are as the DFT code divides it among the atoms, and another division would give other shares.", "zero_of_the_shifts": "The blank only adds HfO₂ to HfO₂, which should shift nothing, yet its vacuum step lies 0.26 ± 0.05 V from that of the stack with no layer, for an unknown cause. So the zero of these shifts is unsure by about that much, and those from the blank were mostly more negative than the measured ones.", "threshold_shift_of_all_cells_V": {"mean": -0.467, "standard_error": 0.073, "cells": 119, "mean_from_the_stack_with_no_layer": -0.19}, "r2SCAN": {"vacuum_step_hafnia_less_silica_eV": -0.521, "slab_gap_eV": 1.521, "highest_filled_state_shares": {"O": 0.94, "Si": 0.0, "Hf": 0.05, "U": 0.01, "P": 0.0}, "lowest_empty_state_shares": {"O": 0.12, "Si": 0.0, "Hf": 0.01, "U": 0.87, "P": 0.0}, "threshold_shift_V": -1.123, "largest_force_left_eV_per_angstrom": 0.092, "dopants": {"P": {"effective_coordination_number": 3.96, "oxygen_bond_angstrom": 1.534, "share_of_its_oxygens_on_Si": 0.25, "share_of_its_oxygens_on_Hf": 0.38}, "U": {"effective_coordination_number": 4.21, "oxygen_bond_angstrom": 1.995, "share_of_its_oxygens_on_Si": 0.05, "share_of_its_oxygens_on_Hf": 0.43}}, "Si_O_Si_bridges": 45, "oxygens_on_one_Si": 6, "O_O_bonds": 0}, "structure_from_the_learned_potentials": {"cell_angstrom": [10.5, 10.5, 30.0], "elements": "O Si Si O O Si Si O O Si O O Si O O O O O Si O O O O O O O O O Si O O Si O O O Si Si O O O Si O O O Si O O Si O O Si Si Si O Si O O O O Si O O Si Si Si O Si Si O O O O O O Hf O Hf Hf O O O O Hf Hf O Hf O O O O O O Hf Hf O O Hf Hf O O Hf O O Hf Hf O O O O Hf Hf O O Hf O O Hf O O O O O Hf O O Hf O Hf O Hf O O O O Hf O O O Hf O O O O Hf O U O O O O P O O O O P O P P O O O O O O O O O O U U O U O", "tags": "011101000001011010001111010101010000000011110111101000111001010111011001112211222121221112221211221122122221111211211122121212111222221211221121111111111111111111111111111111", "positions_angstrom": [[0.079, 10.281, 7.496], [8.045, 3.383, 11.537], [6.878, 5.689, 10.359], [0.866, 3.576, 9.619], [1.404, 2.57, 7.293], [6.555, 3.128, 8.925], [5.028, 10.358, 6.861], [2.867, 2.865, 5.182], [10.083, 4.404, 7.516], [9.795, 4.608, 5.905], [2.537, 8.238, 8.265], [7.583, 2.701, 10.115], [1.362, 2.436, 5.671], [9.098, 7.917, 11.301], [4.242, 0.148, 10.63], [9.0, 10.304, 5.337], [7.402, 7.0, 9.598], [5.268, 10.115, 8.44], [1.043, 3.939, 8.092], [8.203, 4.44, 5.554], [8.732, 9.122, 8.96], [5.629, 6.091, 11.323], [1.224, 1.732, 11.488], [0.84, 8.754, 10.239], [4.459, 1.349, 6.557], [9.73, 0.511, 12.707], [0.972, 0.906, 5.281], [4.422, 8.101, 10.153], [0.024, 10.211, 5.859], [4.697, 3.473, 13.988], [4.045, 9.175, 6.328], [4.47, 1.751, 10.54], [6.815, 3.069, 7.337], [0.403, 8.743, 5.338], [2.076, 5.134, 7.698], [9.358, 0.05, 8.549], [3.682, 5.298, 7.92], [0.218, 3.483, 5.144], [10.279, 6.094, 5.455], [7.656, 1.917, 5.218], [4.244, 6.598, 10.684], [0.762, 6.732, 12.467], [7.996, 4.987, 11.277], [3.23, 2.763, 10.382], [0.621, 7.326, 6.078], [3.781, 5.589, 9.516], [7.213, 3.063, 12.909], [5.178, 9.521, 9.946], [6.687, 9.314, 10.589], [2.228, 7.192, 5.867], [0.158, 7.491, 11.101], [4.264, 2.882, 6.028], [7.805, 0.562, 6.082], [8.265, 0.832, 7.628], [10.128, 1.355, 11.442], [5.321, 2.147, 9.232], [6.316, 4.711, 9.205], [6.435, 10.212, 6.078], [4.238, 3.925, 7.286], [5.759, 2.458, 13.347], [4.31, 6.599, 7.166], [0.712, 6.464, 9.919], [3.308, 7.849, 6.876], [1.75, 3.1, 10.857], [1.131, 7.754, 8.932], [9.76, 0.824, 9.919], [7.058, 3.302, 5.766], [7.98, 8.393, 10.171], [3.124, 6.539, 11.874], [5.545, 3.432, 5.149], [0.199, 7.421, 7.662], [9.543, 2.875, 11.699], [4.543, 3.752, 21.234], [4.38, 7.46, 21.197], [4.083, 3.939, 23.33], [0.201, 3.942, 24.804], [4.875, 9.288, 20.429], [5.845, 2.052, 20.746], [5.499, 5.694, 22.847], [2.969, 5.689, 23.042], [2.643, 0.438, 24.853], [5.52, 5.243, 18.881], [6.747, 2.188, 24.43], [1.011, 5.181, 20.805], [8.22, 5.69, 23.042], [6.748, 9.188, 24.431], [4.131, 2.378, 16.291], [10.192, 9.9, 16.64], [9.739, 4.04, 21.24], [7.892, 7.438, 24.854], [5.452, 3.942, 24.802], [5.496, 2.192, 22.845], [3.018, 3.613, 15.088], [1.498, 9.187, 24.432], [2.867, 9.538, 20.135], [10.044, 2.314, 18.731], [1.498, 5.688, 24.433], [4.085, 7.44, 23.331], [8.508, 8.648, 18.065], [7.376, 2.768, 19.674], [1.498, 2.188, 24.43], [0.202, 0.442, 24.804], [7.33, 6.672, 16.736], [9.335, 3.939, 23.33], [9.334, 7.441, 23.331], [0.201, 7.444, 24.806], [0.247, 2.193, 22.847], [4.771, 2.195, 18.916], [4.225, 0.751, 21.2], [0.982, 8.891, 20.79], [5.1, 3.789, 17.602], [2.97, 9.188, 23.042], [6.891, 3.709, 16.78], [8.188, 9.459, 20.153], [7.893, 0.438, 24.853], [9.519, 2.279, 15.872], [10.23, 2.157, 20.728], [9.108, 0.499, 21.225], [2.642, 7.436, 24.855], [2.969, 2.191, 23.041], [1.61, 3.085, 20.499], [8.22, 9.19, 23.042], [2.632, 1.32, 20.055], [2.644, 3.938, 24.856], [8.88, 5.726, 14.542], [9.333, 0.44, 23.329], [2.446, 1.01, 18.149], [6.464, 8.301, 17.525], [6.532, 0.122, 20.727], [4.083, 0.44, 23.329], [5.451, 0.443, 24.803], [0.249, 5.694, 22.848], [8.22, 2.19, 23.04], [5.451, 7.442, 24.806], [4.514, 5.592, 20.472], [0.248, 9.192, 22.846], [2.781, 7.726, 18.102], [3.31, 9.524, 16.274], [6.748, 5.688, 24.432], [5.498, 9.192, 22.847], [0.339, 5.698, 19.036], [1.046, 0.559, 20.857], [7.894, 3.938, 24.855], [4.102, 0.632, 17.266], [2.452, 7.173, 15.818], [8.784, 5.35, 16.286], [1.606, 2.332, 14.768], [8.224, 0.252, 14.912], [4.788, 7.492, 16.713], [6.556, 8.226, 19.614], [1.984, 5.744, 12.575], [2.781, 5.305, 19.585], [2.331, 5.341, 13.96], [1.552, 7.092, 21.127], [6.258, 9.474, 15.749], [3.368, 8.053, 16.666], [10.308, 7.355, 16.95], [9.99, 8.737, 17.573], [6.804, 0.355, 15.373], [8.906, 4.578, 17.939], [6.538, 1.181, 16.655], [1.724, 4.437, 11.805], [5.079, 9.773, 18.389], [0.279, 8.98, 18.864], [0.714, 4.814, 16.403], [5.94, 1.058, 14.241], [3.449, 4.736, 16.787], [8.214, 0.477, 18.618], [9.4, 8.121, 21.026], [10.468, 0.88, 14.87], [8.271, 2.245, 17.865], [5.171, 2.043, 11.925], [1.686, 5.968, 17.575], [1.062, 10.1, 14.328]]}, "structure_after_r2SCAN": {"cell_angstrom": [10.5, 10.5, 30.0], "elements": "O Si Si O O Si Si O O Si O O Si O O O O O Si O O O O O O O O O Si O O Si O O O Si Si O O O Si O O O Si O O Si O O Si Si Si O Si O O O O Si O O Si Si Si O Si Si O O O O O O Hf O Hf Hf O O O O Hf Hf O Hf O O O O O O Hf Hf O O Hf Hf O O Hf O O Hf Hf O O O O Hf Hf O O Hf O O Hf O O O O O Hf O O Hf O Hf O Hf O O O O Hf O O O Hf O O O O Hf O U O O O O P O O O O P O P P O O O O O O O O O O U U O U O", "tags": "011101000001011010001111010101010000000011110111101000111001010111011001112211222121221112221211221122122221111211211122121212111222221211221121111111111111111111111111111111", "positions_angstrom": [[0.079, 10.281, 7.496], [8.112, 3.485, 11.448], [6.884, 5.748, 10.3], [1.05, 3.6, 9.628], [1.404, 2.57, 7.293], [6.527, 3.175, 8.914], [5.028, 10.358, 6.861], [2.867, 2.865, 5.182], [10.083, 4.404, 7.516], [9.795, 4.608, 5.905], [2.537, 8.238, 8.265], [7.592, 2.761, 10.07], [1.362, 2.436, 5.671], [9.066, 7.972, 11.296], [4.181, 0.2, 10.595], [9.0, 10.304, 5.337], [7.345, 7.091, 9.563], [5.268, 10.115, 8.44], [1.043, 3.939, 8.092], [8.203, 4.44, 5.554], [8.715, 9.143, 8.963], [5.641, 6.091, 11.296], [1.277, 1.789, 11.473], [0.82, 8.793, 10.216], [4.459, 1.349, 6.557], [9.805, 0.635, 12.704], [0.972, 0.906, 5.281], [4.432, 8.132, 10.148], [0.024, 10.211, 5.859], [4.709, 3.568, 13.72], [4.045, 9.175, 6.328], [4.54, 1.784, 10.628], [6.815, 3.069, 7.337], [0.403, 8.743, 5.338], [2.076, 5.134, 7.698], [9.358, 0.05, 8.549], [3.682, 5.298, 7.92], [0.218, 3.483, 5.144], [10.279, 6.094, 5.455], [7.656, 1.917, 5.218], [4.262, 6.623, 10.66], [0.77, 6.867, 12.468], [8.082, 5.081, 11.136], [3.394, 2.91, 10.764], [0.621, 7.326, 6.078], [3.78, 5.602, 9.509], [7.294, 3.267, 12.84], [5.153, 9.569, 9.958], [6.666, 9.393, 10.606], [2.228, 7.192, 5.867], [0.122, 7.548, 11.088], [4.264, 2.882, 6.028], [7.805, 0.562, 6.082], [8.265, 0.832, 7.628], [10.182, 1.421, 11.394], [5.271, 2.229, 9.254], [6.319, 4.769, 9.146], [6.435, 10.212, 6.078], [4.238, 3.925, 7.286], [5.881, 2.57, 13.267], [4.31, 6.599, 7.166], [0.669, 6.495, 9.927], [3.308, 7.849, 6.876], [1.837, 3.19, 10.954], [1.125, 7.77, 8.932], [9.792, 0.848, 9.897], [7.058, 3.302, 5.766], [7.94, 8.455, 10.181], [3.111, 6.599, 11.813], [5.545, 3.432, 5.149], [0.199, 7.421, 7.662], [9.602, 2.954, 11.592], [4.796, 4.27, 21.154], [4.611, 7.967, 21.151], [4.34, 4.467, 23.282], [0.458, 4.47, 24.756], [5.132, 9.801, 20.448], [6.131, 2.558, 20.717], [5.755, 6.222, 22.799], [3.226, 6.216, 22.994], [2.9, 0.965, 24.804], [5.738, 5.774, 18.79], [7.004, 2.716, 24.382], [1.25, 5.693, 20.782], [8.477, 6.217, 22.994], [7.004, 9.715, 24.382], [4.46, 2.793, 16.224], [10.469, 10.334, 16.609], [10.008, 4.554, 21.194], [8.149, 7.965, 24.806], [5.709, 4.47, 24.754], [5.753, 2.72, 22.797], [3.218, 3.864, 15.039], [1.755, 9.714, 24.384], [3.129, 10.058, 20.103], [10.332, 2.798, 18.653], [1.754, 6.216, 24.385], [4.341, 7.967, 23.283], [8.674, 9.162, 17.983], [7.701, 3.252, 19.657], [1.754, 2.716, 24.382], [0.459, 0.969, 24.756], [7.526, 7.097, 16.736], [9.592, 4.467, 23.282], [9.591, 7.968, 23.282], [0.458, 7.971, 24.758], [0.504, 2.72, 22.799], [5.08, 2.688, 18.867], [4.497, 1.279, 21.156], [1.253, 9.427, 20.775], [5.31, 4.265, 17.557], [3.227, 9.716, 22.994], [7.092, 4.15, 16.714], [8.468, 9.931, 20.159], [8.15, 0.965, 24.805], [9.669, 2.603, 15.831], [10.498, 2.668, 20.682], [9.404, 0.988, 21.178], [2.899, 7.963, 24.807], [3.226, 2.718, 22.993], [1.875, 3.621, 20.434], [8.476, 9.717, 22.994], [2.915, 1.858, 20.012], [2.9, 4.466, 24.808], [8.938, 6.161, 14.475], [9.59, 0.967, 23.281], [2.768, 1.513, 18.102], [6.649, 8.659, 17.611], [6.812, 0.64, 20.684], [4.34, 0.967, 23.281], [5.708, 0.971, 24.755], [0.505, 6.221, 22.8], [8.477, 2.718, 22.992], [5.708, 7.97, 24.758], [4.782, 6.112, 20.416], [0.505, 9.72, 22.798], [2.809, 8.278, 18.0], [3.56, 9.978, 16.2], [7.005, 6.216, 24.384], [5.755, 9.72, 22.799], [0.574, 6.075, 18.968], [1.335, 1.104, 20.818], [8.15, 4.466, 24.807], [4.397, 1.051, 17.226], [2.709, 7.597, 15.72], [8.944, 5.764, 16.205], [1.789, 2.595, 14.799], [8.422, 0.495, 14.892], [4.928, 7.913, 16.822], [6.815, 8.684, 19.673], [1.981, 5.866, 12.573], [3.027, 5.86, 19.497], [2.39, 5.551, 13.964], [1.792, 7.61, 21.046], [6.446, 9.814, 15.834], [3.542, 8.516, 16.612], [10.528, 7.82, 17.005], [10.181, 9.208, 17.58], [7.033, 0.657, 15.416], [9.1, 5.021, 17.868], [6.852, 1.55, 16.66], [1.63, 4.531, 11.887], [5.327, 10.229, 18.403], [0.363, 9.542, 18.914], [0.858, 5.309, 16.361], [6.119, 1.316, 14.316], [3.599, 5.093, 16.698], [8.531, 0.975, 18.639], [9.638, 8.578, 21.045], [10.615, 1.168, 14.814], [8.537, 2.707, 17.834], [5.479, 1.849, 11.9], [1.907, 6.397, 17.533], [1.267, 10.437, 14.286]]}, "run_times": ["melt and quench of 2 cells with the learned potential PET-MAD, 64 runs (174 atoms): 2,369 to 5,615 s each on 4 vCPUs (AMD EPYC, Intel Xeon).", "r²SCAN relaxation, 128 runs (174 atoms): 483 to 8,116 s each on 16 vCPUs (AMD EPYC, Intel Xeon).", "HSE06 single point, 4 runs (174 atoms): 619 to 844 s each on 16 vCPUs (AMD EPYC)."]}